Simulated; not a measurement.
{"formula": "VFe3As4", "space_group": "Pm", "property": "electric field gradients and quadrupole couplings", "method": {"name": "r²SCAN", "program": "dft", "known_error": "In our tests on 74 crystals, none a known magnet or with a U, 83 quadrupole couplings lay typically 10% from the measured ones, but small ones can be far off, and in four salts with nearly degenerate d orbitals Fe's Mössbauer splittings were mostly 1.6 to 3 times too large."}, "notes": ["The gradients are for atoms at rest. Vzz is the tensor's principal value of largest size. A coupling is the size of eQVzz/h, for the isotope's tabulated quadrupole moment Q (Stone, IAEA, INDC(NDS)-0833, 2021). A site's number counts its element's sites in the structure's order.", "At V, Fe1, Fe2 and Fe3, a coarser mesh of k-points may change the gradient by up to a quarter, or by 0.04 × 10²¹ V/m² where it is small.", "The gradients are those of the magnetic state, whose order, uneven filling of the orbitals or slight distortion can give a site a gradient or an asymmetry that the structure's symmetry forbids. Where it makes a site's atoms differ, the largest is given. An NQR line leaves out the hyperfine field of that order, which would split it.", "The remaining notes are on the crystal's structure and ground state.", "r²SCAN puts the magnetic metals Cr, Fe and Co too low in energy beside many of their compounds, so one that has been made can seem unstable, most of all where that element is among its competing phases.", "r²SCAN can give a metal moments that are too large, or that the real one lacks, and can choose the wrong order."], "caution": "Some of these results are doubtful; see the notes after them.", "structure": {"cell": {"a": 5.543, "b": 3.396, "c": 6.239, "beta": 89.92}, "sites": [["V", "1a", 0, 0, 0], ["Fe", "1a", 0.4919, 0, 0.073], ["Fe", "1b", 0.4935, 0.5, 0.498], ["Fe", "1b", 0.9958, 0.5, 0.5918], ["As", "1a", 0.2089, 0, 0.3711], ["As", "1a", 0.7046, 0, 0.7109], ["As", "1b", 0.2959, 0.5, 0.8592], ["As", "1b", 0.7804, 0.5, 0.2164]], "relaxed_in": "r²SCAN", "starting_structure": "a calculated one from the Open Quantum Materials Database"}, "values": {"sites": {"V": {"Vzz_1e21_V_per_m2": -2.35, "asymmetry": 0.86, "isotope": "51V", "quadrupole_coupling_size_MHz": 2.96, "highest_NQR_line_MHz": 0.584}, "Fe1": {"Vzz_1e21_V_per_m2": -4.38, "asymmetry": 0.06}, "Fe2": {"Vzz_1e21_V_per_m2": -2.85, "asymmetry": 0.29}, "Fe3": {"Vzz_1e21_V_per_m2": -2.75, "asymmetry": 0.34}, "As1": {"Vzz_1e21_V_per_m2": -5.64, "asymmetry": 0.07, "Vzz_axis": "at 31° to its shortest bond (to Fe)", "isotope": "75As", "quadrupole_coupling_size_MHz": 42.4, "highest_NQR_line_MHz": 21.2}, "As2": {"Vzz_1e21_V_per_m2": -11.5, "asymmetry": 0.49, "Vzz_axis": "towards a neighbouring V", "isotope": "75As", "quadrupole_coupling_size_MHz": 86.6, "highest_NQR_line_MHz": 45.0}, "As3": {"Vzz_1e21_V_per_m2": 2.96, "asymmetry": 0.89, "Vzz_axis": "at 70° to its shortest bond (to Fe)", "isotope": "75As", "quadrupole_coupling_size_MHz": 22.3, "highest_NQR_line_MHz": 12.5}, "As4": {"Vzz_1e21_V_per_m2": 12.0, "asymmetry": 0.97, "isotope": "75As", "quadrupole_coupling_size_MHz": 90.0, "highest_NQR_line_MHz": 51.6}}}, "ground_state": {"method": "r²SCAN", "program": "dft", "energy_above_hull_meV_per_atom": 29, "magnetic_order": "ferrimagnetic", "kind_of_order_is_decided_in_this_method": false}, "notes_on_the_results": {"notes": ["By Löwdin's projections, As1's p orbital along the axis of Vzz holds 1.31 electrons, and the two across it 1.23 each on average; As2's p orbital along the axis of Vzz holds 1.34 electrons, and the two across it 1.20 each on average; As4's p orbital along the axis of Vzz holds 1.20 electrons, and the two across it 1.29 each on average. These counts move charge from anions to cations, so they compare only between sites with like neighbours, and to about 0.03 electron. In our tests an imbalance of under 0.2 electron followed the gradient poorly.", "Where the asymmetry is near 1, Vzz's sign and axis say little.", "The remaining notes are on the crystal's structure and ground state.", "The magnetic order is undecided, since the lowest states are too close to rank with confidence."]}, "run_times": {"this_property": ["r²SCAN single point with electric field gradients, 2 runs (8 atoms, spin-polarised): 2.5 min (1,456 k-points) and 4.8 min (3,366 k-points) on 16 vCPUs (AMD EPYC).", "r²SCAN single point (8 atoms, 720 k-points, spin-polarised): 2.1 min on 16 vCPUs (Intel Xeon).", "Together these used 2.5 vCPU-hours."]}}